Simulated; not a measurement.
{"formula": "Hf2Se3", "space_group": "Cc", "property": "band gap", "method": {"name": "HSE06, without phonons or spin–orbit coupling", "program": "dft", "known_error": "In our tests HSE06 closed several narrow gaps, of up to 0.3 eV, and an optical one of 0.75 eV. A zero can also be false where the real crystal has a lower symmetry."}, "notes": ["The calculation keeps the crystal's symmetry, so it could miss a gap that needs orbitals or charges to order, or atoms to pair."], "caution": "The crystal's structure or ground state is in some doubt; see the notes after the results.", "values": {"band_gap_eV": 0.0}, "structure": {"cell": {"a": 11.178, "b": 6.45, "c": 13.072, "beta": 106.54}, "sites": [["Hf", "4a", 0, 0.0855, 0], ["Hf", "4a", 0.0779, 0.4153, 0.233], ["Hf", "4a", 0.1675, 0.4184, 0.4998], ["Hf", "4a", 0.3261, 0.087, -0.0018], ["Se", "4a", 0.0393, 0.2396, 0.6267], ["Se", "4a", 0.12, 0.0828, 0.3679], ["Se", "4a", 0.2156, 0.2428, 0.1302], ["Se", "4a", 0.2894, 0.4165, 0.8676], ["Se", "4a", 0.3689, 0.2527, 0.6275], ["Se", "4a", 0.4551, 0.0825, 0.3719]], "relaxed_in": "r²SCAN", "starting_structure": "a calculated one from the Materials Project"}, "ground_state": {"method": "r²SCAN", "program": "dft", "energy_above_hull_meV_per_atom": 18, "band_gap_eV": 0.0, "band_gap_with_spin_orbit_eV": 0.0, "magnetic_order": "none"}, "notes_on_the_results": {"notes": ["The remaining notes are on the crystal's structure and ground state.", "Learned potentials relaxed some other structures of this formula and put them higher, and DFT didn't calculate them, so one may still be lower."]}, "run_times": {"this_property": ["HSE06 single point with band energies (20 atoms, 50 k-points, bands at 8 k-points): 2.6 min on 32 vCPUs (AMD EPYC)."]}}